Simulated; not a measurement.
{"formula": "Sr3YNi2O8", "space_group": "Amm2", "property": "orbital make-up of the electronic states", "method": {"name": "r²SCAN+U (U = 2.4 eV on Ni), with Löwdin's projections of the states", "program": "our DFT code", "known_error": "In our tests on eleven compounds of Cr to Ni, VASP's U, which acts on other orbitals than our DFT code's, gave the d states 1 to 9 points more of the valence edge, in one made the lowest empty state another band's, and moved the d states' centre up by up to 0.4 eV and the anion's p down by up to 0.6 in the five where those were compared, while another choice of orbitals often changes a share by 10 to 60% of itself."}, "notes": ["Our DFT code projects the states on free atoms' orbitals, made orthogonal by Löwdin's method, and our own script averages over energy, so counts and shares are approximate.", "A shell's centre is the mean energy of the middle 80% of its filled states, over all its element's atoms, and its marks are the means around their 10% and 90% points. Its count includes its share of the bonds, so a formally empty shell has one too.", "What a shell has below the lowest energy that is counted, as in the 2s bands of N, O and F, is left out, so its count can be short.", "Energies are from the Fermi level, and states are counted down to −12 eV. A shell may have gaps between its marks, so its centre is a mean and needn't be a level. Weight in a distant band can pull a mark far out, and the centre too.", "The U lowers the filled states of the shell that it acts on and raises the empty ones, so these figures depend on its size.", "Densities of states are of both spins, and are converged to about 5%, except beside narrow peaks and in dips. Those at the Fermi level are averaged over about 0.1 eV, so beside a steep edge they take in its tail.", "The rest of the states lies in shells that aren't named, such as most elements' outer s, or in no orbital, as between the atoms. Most metals' empty p shells aren't projected on, so their neighbours' counts and shares take in part of that weight.", "The empty d shell of Sr is projected on for the shares, and not for the counts.", "The d shells of Sr and Y are wide enough to take in part of the neighbours' states, so their weight in the filled states and at the Fermi level can be too high.", "The remaining notes are on the crystal's structure and ground state.", "r²SCAN+U can choose the wrong magnetic order, or give one to a crystal that really has none."], "caution": "The crystal's structure or ground state is in some doubt; see the notes after the results.", "structure": {"cell": {"a": 5.362, "b": 5.36, "c": 12.085}, "sites": [["Sr", "2a", 0, 0, 0], ["Sr", "2a", 0, 0, 0.2842], ["Sr", "2b", 0.5, 0, 0.4955], ["Y", "2b", 0.5, 0, 0.7731], ["Ni", "2a", 0, 0, 0.6404], ["Ni", "2b", 0.5, 0, 0.1372], ["O", "2a", 0, 0, 0.4842], ["O", "2a", 0, 0, 0.7999], ["O", "2b", 0.5, 0, 0.2958], ["O", "2b", 0.5, 0, 0.9656], ["O", "8f", 0.2596, 0.2401, 0.6472]], "relaxed_in": "r²SCAN+U (U = 2.4 eV on Ni)", "starting_structure": "a guess, made by putting other elements into another crystal's structure, and relaxing or resizing it with learned potentials"}, "values": {"filled_shells": {"Y 4d": {"electrons_per_atom": 1.2, "centre_eV": -2.5, "lower_mark_eV": -5.1, "upper_mark_eV": -1.2}, "Ni 3d": {"electrons_per_atom": 8.0, "centre_eV": -3.79, "lower_mark_eV": -5.5, "upper_mark_eV": -1.2}, "O 2p": {"electrons_per_atom": 5.1, "centre_eV": -2.25, "lower_mark_eV": -5.1, "upper_mark_eV": -0.7}}, "states_at_the_fermi_level_per_eV_per_atom": 0.068, "mean_states_per_eV_per_atom_in_ranges_from_the_fermi_level": {"−1.5 to 0 eV": 0.96, "−0.3 to 0 eV": 0.071, "0 to 0.3 eV": 0.073, "0 to 1.5 eV": 0.093}, "shares_at_the_fermi_level_percent": {"O 2p": 68, "Ni 3d": 25, "Sr 4d": 1, "Y 4d": 1, "the rest": 5}, "states_at_the_fermi_level_per_eV_per_atom_of_its_element": {"Sr 4d": 0.005, "Y 4d": 0.006, "Ni 3d": 0.12, "O 2p": 0.081}}, "ground_state": {"method": "r²SCAN+U", "program": "our DFT code", "energy_above_hull_meV_per_atom": 31, "magnetic_order": "ferromagnetic", "kind_of_order_is_decided_in_this_method": false}, "notes_on_the_results": {"notes": ["Within 1.5 eV of the Fermi level the density of states, per eV and atom and averaged over about 0.1 eV, is highest (1.59) at −1.20 eV. It stays above half of that from −2.18 to −0.53 eV, which reaches beyond those 1.5 eV. Within 1.5 eV of the Fermi level it is lowest (0.012) at +0.95 eV.", "The remaining notes are on the crystal's structure and ground state.", "The magnetic order is undecided, since the lowest states are too close to rank with confidence.", "The electrons with a U may settle in several states, and this is the lowest that a search found in this cell.", "The crystal comes out as a metal with its U, which suits insulators: a U favours moments, and an order of charges or orbitals that would open a gap can be missed."]}, "run_times": {"this_property": ["Our DFT code, r²SCAN+U single point with density of states, 2 runs (14 atoms, 7×7×7 k-mesh, 2,352-point k-mesh for the density of states, spin-polarised): 1.9 to 2.6 min each on 16 vCPUs (AMD EPYC).", "Of these, the runs added for the analysis of the shells (methods run: r²SCAN+U) used 31 vCPU-minutes.", "Of these, the runs added for the analysis of the Fermi level (methods run: r²SCAN+U) used 42 vCPU-minutes.", "A calculation may also rest on runs that weren't added for it."]}}